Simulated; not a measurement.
{"formula": "LaIr3", "space_group": "R-3m", "property": "relaxed structure and ground state", "method": {"name": "RPBE", "program": "dft", "in_general": "The crystal is relaxed with density functional theory in a plane-wave PAW code, using RPBE, a GGA functional, with spin. DFT starts from a learned potential's guess (PET-MAD or PET-OMat) where that lies near the starting structure, and from the starting structure too where the guess goes far. A few collinear magnetic orders are tried wherever a moment survives, and the relaxation keeps the starting symmetry unless such an order lowers it. All this is at 0 K, for perfectly ordered crystals, without zero-point energy, spin–orbit coupling, a Hubbard U or long-range dispersion forces."}, "values": {"volume_Å3_per_atom": 19.13, "density_g_per_cm3": 15.53, "formation_energy_eV_per_atom": -0.524, "band_gap_eV": 0.0, "magnetic_order": "none"}, "structure": {"cell": {"a": 5.443, "c": 26.834}, "sites": [["La", "3a", 0, 0, 0], ["La", "6c", 0, 0, 0.1394], ["Ir", "3b", 0, 0, 0.5], ["Ir", "6c", 0, 0, 0.3314], ["Ir", "18h", 0.1642, 0.8358, 0.4134]], "relaxed_in": "RPBE", "starting_structure": "a calculated one from the Materials Project", "before_relaxation": {"space_group": "R-3m", "cell": {"a": 5.393, "c": 26.583}, "sites": [["La", "3a", 0, 0, 0], ["La", "6c", 0, 0, 0.1396], ["Ir", "3b", 0, 0, 0.5], ["Ir", "6c", 0, 0, 0.3313], ["Ir", "18h", 0.1641, 0.8359, 0.4134]]}}, "notes_on_the_results": {"notes": ["Relaxed LaIr₃: space group R-3m, 12 atoms in the primitive cell, 19.13 Å³ per atom, 15.53 g/cm³", "Neighbours: La1 has 18 Ir (6 at 3.14 and 12 at 3.47 Å) and 2 La at 3.74 Å. La2 has 12 Ir (6 at 3.15, 3 at 3.23 and 3 at 3.45 Å) and 4 La (3 at 3.47 and 1 at 3.74 Å). Ir1 has 6 Ir at 2.79 Å and 6 La at 3.23 Å [icosahedron]. Ir2 has 9 Ir (3 at 2.63, 3 at 2.69 and 3 at 3.14 Å) and 3 La at 3.14 Å. Ir3 has 7 Ir at 2.63 to 2.79 Å and 5 La (2 at 3.15, 1 at 3.45 and 2 at 3.47 Å) [icosahedron].", "Formation energy: −0.524 eV per atom, from double hcp La (space group P6_3/mmc) and fcc Ir (space group Fm-3m).", "Magnetism: no moments. No lower state came from starting with parallel or opposed spins.", "Band gap (RPBE): none, so it is a metal. The density of states at the Fermi level, averaged over about 0.1 eV, is 0.93 per eV per atom."]}, "run_times": {"this_calculation": ["RPBE single point, 18 runs (12 atoms): from 7 s (49 k-points, spin-polarised) to 24 s (196 k-points, spin-polarised, light settings) on 4 vCPUs (AMD EPYC), summing to 4.7 min.", "RPBE single point, 3 runs (12 atoms, 196 k-points, spin-polarised, light settings): 18 to 43 s each on 16 vCPUs, summing to 90 s.", "RPBE relaxation (12 atoms, 196 k-points, 5 steps): 14 s on 4 vCPUs (AMD EPYC).", "RPBE single point with band energies (12 atoms, 196 k-points, bands at 98 k-points): 43 s on 4 vCPUs (AMD EPYC).", "Together these used 47 vCPU-minutes."]}}